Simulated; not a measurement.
{"subject": "A step of wet etching: the Si–Si bond of SiH(SiH₃)(OH)–SiH₃, attacked in water by OH⁻ with N(CH₃)₄⁺, with 3 further water molecules", "context": "The cluster is a free molecule that stands for one site of silicon, with no lattice to hold it. The etchant is met in concentrated TMAH. Clusters and etchants are crossed systematically, so this needn't be a workable etch, and one step's rate isn't a film's etch rate.", "cluster_smiles": "O[SiH:1]([SiH3])[SiH3:2]", "etchant_smiles": "[OH-:3].C[N+](C)(C)C", "numbered_atoms": "1 is the centre, 2 leaves it, and 3 or an atom like it attacks. Protons on N, O, S and halogens are free to move, so the names are of the starting forms.", "total_charge": 0, "method": {"search": "A learned potential (OrbMol-v2), with a correction for the solvent that we fitted to DFT, searched at random for the complexes, intermediates and saddles, with protons passing directly or by way of the other molecules. It kept only paths on which the named etchant breaks the named bond, though a water may bind the centre too, and which leave the cluster's other bonds whole. So an attack by another of the molecules, on another bond or on a capping group may be faster. Most of that search ran on a quicker network that we taught to copy the potential, which then refined the lowest. All structures are closed shells, so no path by way of radicals, or of the solid's own electrons and holes, was searched.", "structures_and_vibrations": "B3LYP-D4 in PySCF, in a C-PCM continuum of water with SMD's radii (but at least 2 Å for metals), then converged the lowest candidates, followed each saddle downhill to both its ends by relaxations in short steps, and gave the vibrations, by differences of its forces. Its basis is def2-SVP on H to F, and def2-TZVP on heavier atoms without the main groups' f functions, with diffuse functions on N, chalcogens and halogens. Every structure, vibration and energy here is from DFT or beyond. ", "energies": "Final energies are single points by PySCF, in the def2-TZVPD basis with density fitting, in SMD's continuum of water at 25 °C, with SMD18's radii for Br and I and at least 2 Å for each metal. Elements past Kr have def2's scalar-relativistic core potentials, and there is no other relativity, no spin–orbit coupling and no counterpoise correction. The second continuum is C-PCM, with 1.2 times the van der Waals radii (1.32 Å for H, and at least 2.4 Å for metals) and no surface tensions. The values in a vacuum are on the same structures. There most ions with two or more negative charges don't bind their last electrons, which only the basis holds in. CCSD(T) is a composite estimate of its basis limit in a vacuum, with ωB97M-V's solvation energy added: Hartree–Fock in quadruple zeta, MP2's correlation extrapolated from triple and quadruple zeta (both by PySCF), and Psi4's DLPNO-CCSD(T) less its local MP2 in triple zeta, with its normal cut-offs, but for a tight one on pairs and looser ones on triples. The bases are jun-cc-pV(n+d)Z for H, B to F and Al to Cl, cc-pwCVnZ for the d block, and aug-cc-pwCVnZ less its highest diffuse shell for the heavier p block, with core potentials from Cu on. The d block's outer cores and the heavier p block's d shells are correlated, and other cores are frozen. On 14 small reactions of ours, the local approximation was 0.014 eV (0.6% of their mean size) from canonical CCSD(T) on average, and at most 0.04 eV (3%), and bound every complex a little too weakly.", "charges_and_bond_orders": "Charges, Wiberg's bond orders (both in intrinsic atomic orbitals) and frontier levels are ωB97M-V's in SMD. Atoms are numbered by their lines in that point's own structure, and angles are in degrees.", "free_energies": "A free energy adds to each method's energy the zero-point and thermal terms of a rigid rotor and harmonic oscillator, with Grimme's free-rotor entropy for soft modes, at 1 mol/L. Each state is the lowest arrangement that was found for it, with no symmetry number or entropy of conformers, so values are for one bond. Changes of conformer and of hydrogen bonds, the moves of protons away from an intermediate's centre or within the reactants' and products' complexes, and a metal's uptake of water are all taken to be fast.", "barriers_and_rates": "The barrier is the largest rise in free energy along the path, from the separate reactants, their complex, or any intermediate that is reached before that rise's top. B3LYP-D4, with estimated thermal terms, judges which minima off the path are so reached. But where such a minimum seemed deep enough to raise the barrier, and its way in lay within about 30 kJ/mol of that top, ωB97M-V at 25 °C settles it for all methods. Every method's barrier is along the path that is lowest by ωB97M-V, which needn't be its own lowest. Rates are Eyring's, with no tunnelling or recrossing. The continuum is that of pure water at 25 °C at every temperature, which is a rough stand-in for a hot or concentrated bath, and its own entropy is counted in the energy. Bringing molecules together costs a gas's entropy here, so a barrier from the separate reactants probably grows too fast with temperature, by roughly 15 kJ/mol in 100 K, and these rates give no reliable activation energy."}, "known_errors": "These calculations missed their check against measurements, in every method. On 31 measured rates of molecules in water, ωB97M-V's barriers are 13 kJ/mol (17%) off on average, which is over a hundredfold in rate. It orders 49 of 53 clearly different pairs of molecules' rates rightly, but its differences are about as far off as the measured ones are large. Against 19 etch rates of Si, Ge and their compounds, each taken as one site's barrier, it's 27 kJ/mol (30%) off, and orders only 16 of 21 clear pairs rightly, so it doesn't predict selectivities. Its 22 activation energies are 30 kJ/mol (51%) too low on average. No molecule tested an oxidation, fluoride's attack on Si, or any bond of Si or Ge but Si–O, and nothing tested HfO₂, ZrO₂, a low-k film or any III–V compound but AlN. For Si–Si and Si–H bonds, ωB97M-V's barriers are 4 kJ/mol (5%) off on average against five etch rates of silicon, in baths with no oxidant. Water's own path also runs in such a bath, so a barrier above water's doesn't mean that this etchant slows the step. In our own tests, three new searches in place of the one, with an earlier and less thorough way of following them up, moved 102 barriers by 4 kJ/mol (6%) on average, 13 of them by over 10, and by at most 26. Converging and vibrating the structures again in a triple-zeta basis on every atom moved 21 smaller cases' barriers by 1.2 kJ/mol (1.4%) on average, and by at most 4. The forces leave out the grid's response. Adding it, on a finer grid, moved 34 structures' free energies by 0.3 kJ/mol on average (0.4% of a typical barrier), and by at most 3.", "separate_reactants": {"about": "The zero of every level is the cluster alone at 1 mol/L, and the etchant together with its waters at 1 mol/L, each in the continuum. That leaves out the coming together of C₄H₁₂N⁺ and OH⁻ from a dilute bath, whose free energy is +6 kJ/mol by ωB97M-V at 1 mol/L, from three waters round each.", "cluster": {"centre": "Si2", "centre's_charge": 0.7, "centre's_neighbours": [{"atoms": "Si2–Si4", "group": "SiH₃, which leaves", "length_ang": 2.355, "bond_order": 0.96, "charge": 0.35}, {"atoms": "Si2–O1", "group": "OH", "length_ang": 1.676, "bond_order": 0.74, "charge": -0.91, "hydrogen_bonds_accepted": 0, "angle_from_the_leaving_atom": 112}, {"atoms": "Si2–Si3", "group": "SiH₃", "length_ang": 2.355, "bond_order": 0.96, "charge": 0.35, "angle_from_the_leaving_atom": 110}, {"atoms": "Si2–H6", "group": "H", "length_ang": 1.486, "bond_order": 0.93, "charge": -0.14, "angle_from_the_leaving_atom": 109}], "highest_filled_eV": -9.28, "lowest_empty_eV": 0.769}, "etchant_with_its_waters": {"molecules": "C₄H₁₂N⁺ + OH⁻ + 3 H₂O", "highest_filled_eV": -9.823}}, "mechanism": "associative: the centre takes a new group, and the bond breaks afterwards", "lowest_path_found": [{"point": "the reactants' complex", "molecules": "C₄H₁₂N⁺ + Si₃H₇O⁻ + 4 H₂O", "free_energy_at_25_C_kJ_per_mol": {"ωB97M-V": -21.3, "PBE0-D3(BJ)": -22.4, "r²SCAN-D4": -23.4, "LC-ωPBE-D3(BJ)": -18.5, "ωB97M-V in C-PCM": -24.7}, "energy_without_thermal_terms_by_ωB97M-V_kJ_per_mol": -85.0, "centre": "Si2", "centre's_charge": 0.71, "centre's_neighbours": [{"atoms": "Si2–Si4", "group": "SiH₃, which leaves", "length_ang": 2.362, "bond_order": 0.94, "charge": 0.31}, {"atoms": "Si2–O1", "group": "O", "length_ang": 1.617, "bond_order": 0.89, "charge": -1.02, "hydrogen_bonds_accepted": 3, "angle_from_the_leaving_atom": 113}, {"atoms": "Si2–Si3", "group": "SiH₃", "length_ang": 2.362, "bond_order": 0.94, "charge": 0.31, "angle_from_the_leaving_atom": 108}, {"atoms": "Si2–H15", "group": "H", "length_ang": 1.503, "bond_order": 0.88, "charge": -0.18, "angle_from_the_leaving_atom": 105}], "imaginary_modes_counted_as_real_per_cm": ["52i"]}, {"point": "saddle 1", "what": "Between the two ends of its descents, Si2–O5 forms and H37 moves from O5 to O12.", "unstable_mode_per_cm": "377i", "that_mode_mostly_changes": ["O12–H37", "O5–H37"], "free_energy_at_25_C_kJ_per_mol": {"ωB97M-V": 31.6, "PBE0-D3(BJ)": 35.4, "r²SCAN-D4": 32.0, "LC-ωPBE-D3(BJ)": 34.7, "ωB97M-V in C-PCM": 29.7}, "energy_without_thermal_terms_by_ωB97M-V_kJ_per_mol": -24.9, "centre": "Si2", "centre's_charge": 0.68, "centre's_neighbours": [{"atoms": "Si2–Si4", "group": "SiH₃, which leaves", "length_ang": 2.349, "bond_order": 0.96, "charge": 0.34}, {"atoms": "Si2–O1", "group": "OH", "length_ang": 1.701, "bond_order": 0.68, "charge": -0.93, "hydrogen_bonds_accepted": 0, "angle_from_the_leaving_atom": 108}, {"atoms": "Si2–Si3", "group": "SiH₃", "length_ang": 2.35, "bond_order": 0.96, "charge": 0.36, "angle_from_the_leaving_atom": 112}, {"atoms": "Si2–O5", "group": "OH₂", "length_ang": 2.666, "bond_order": 0.1, "charge": -0.81, "hydrogen_bonds_accepted": 1, "angle_from_the_leaving_atom": 76}, {"atoms": "Si2–H15", "group": "H", "length_ang": 1.477, "bond_order": 0.93, "charge": -0.14, "angle_from_the_leaving_atom": 114}], "other_changing_bonds": [{"atoms": "O5–H37", "length_ang": 1.134, "bond_order": 0.51}, {"atoms": "O12–H37", "length_ang": 1.314, "bond_order": 0.35}]}, {"point": "intermediate 1", "what": "an adduct", "molecules": "Si₃H₉O₂⁻ + C₄H₁₂N⁺ + 3 H₂O", "free_energy_at_25_C_kJ_per_mol": {"ωB97M-V": 4.8, "PBE0-D3(BJ)": 12.2, "r²SCAN-D4": 13.0, "LC-ωPBE-D3(BJ)": 11.0, "ωB97M-V in C-PCM": -8.1}, "energy_without_thermal_terms_by_ωB97M-V_kJ_per_mol": -60.6, "centre": "Si2", "centre's_charge": 0.74, "centre's_neighbours": [{"atoms": "Si2–Si4", "group": "SiH₃, which leaves", "length_ang": 2.356, "bond_order": 0.94, "charge": 0.32}, {"atoms": "Si2–O1", "group": "OH", "length_ang": 1.862, "bond_order": 0.47, "charge": -0.92, "hydrogen_bonds_accepted": 1, "angle_from_the_leaving_atom": 92}, {"atoms": "Si2–Si3", "group": "SiH₃", "length_ang": 2.363, "bond_order": 0.93, "charge": 0.3, "angle_from_the_leaving_atom": 119}, {"atoms": "Si2–O5", "group": "OH", "length_ang": 1.86, "bond_order": 0.47, "charge": -0.91, "hydrogen_bonds_accepted": 1, "angle_from_the_leaving_atom": 93}, {"atoms": "Si2–H15", "group": "H", "length_ang": 1.483, "bond_order": 0.88, "charge": -0.18, "angle_from_the_leaving_atom": 120}], "imaginary_modes_counted_as_real_per_cm": ["8i"]}, {"point": "saddle 2", "what": "Between the two ends of its descents, Si2–Si4 breaks.", "unstable_mode_per_cm": "50i", "that_mode_mostly_changes": ["Si2–Si4"], "free_energy_at_25_C_kJ_per_mol": {"ωB97M-V": 6.8, "PBE0-D3(BJ)": 15.9, "r²SCAN-D4": 16.0, "LC-ωPBE-D3(BJ)": 26.5, "ωB97M-V in C-PCM": -1.3}, "energy_without_thermal_terms_by_ωB97M-V_kJ_per_mol": -67.3, "centre": "Si2", "centre's_charge": 1.1, "centre's_neighbours": [{"atoms": "Si2–Si4", "group": "SiH₃, which leaves", "length_ang": 3.057, "bond_order": 0.32, "charge": -0.18}, {"atoms": "Si2–O1", "group": "OH", "length_ang": 1.701, "bond_order": 0.65, "charge": -0.91, "hydrogen_bonds_accepted": 1, "angle_from_the_leaving_atom": 178}, {"atoms": "Si2–Si3", "group": "SiH₃", "length_ang": 2.327, "bond_order": 0.95, "charge": 0.31, "angle_from_the_leaving_atom": 76}, {"atoms": "Si2–O5", "group": "OH", "length_ang": 1.688, "bond_order": 0.68, "charge": -0.88, "hydrogen_bonds_accepted": 1, "angle_from_the_leaving_atom": 84}, {"atoms": "Si2–H15", "group": "H", "length_ang": 1.485, "bond_order": 0.86, "charge": -0.2, "angle_from_the_leaving_atom": 76}]}, {"point": "intermediate 2", "what": "an intermediate with the bond broken and a new group on the centre", "molecules": "C₄H₁₂N⁺ + Si₂H₆O₂ + SiH₃⁻ + 3 H₂O", "free_energy_at_25_C_kJ_per_mol": {"ωB97M-V": -16.1, "PBE0-D3(BJ)": -7.2, "r²SCAN-D4": -10.8, "LC-ωPBE-D3(BJ)": 5.5, "ωB97M-V in C-PCM": -29.4}, "energy_without_thermal_terms_by_ωB97M-V_kJ_per_mol": -75.9, "centre": "Si2", "centre's_charge": 1.21, "centre's_neighbours": [{"atoms": "Si2–Si4", "group": "SiH₃, which leaves", "length_ang": 4.244, "bond_order": 0, "charge": -0.27}, {"atoms": "Si2–O1", "group": "OH", "length_ang": 1.648, "bond_order": 0.78, "charge": -0.94, "hydrogen_bonds_accepted": 0, "angle_from_the_leaving_atom": 94}, {"atoms": "Si2–Si3", "group": "SiH₃", "length_ang": 2.351, "bond_order": 0.94, "charge": 0.31, "angle_from_the_leaving_atom": 147}, {"atoms": "Si2–O5", "group": "OH", "length_ang": 1.652, "bond_order": 0.76, "charge": -0.91, "hydrogen_bonds_accepted": 1, "angle_from_the_leaving_atom": 43}, {"atoms": "Si2–H15", "group": "H", "length_ang": 1.486, "bond_order": 0.88, "charge": -0.19, "angle_from_the_leaving_atom": 79}]}, {"point": "saddle 3", "what": "Between the two ends of its descents, H22 moves from O5 to Si4.", "unstable_mode_per_cm": "1046i", "that_mode_mostly_changes": ["O5–H22", "Si4–H22"], "free_energy_at_25_C_kJ_per_mol": {"ωB97M-V": -13.4, "PBE0-D3(BJ)": -8.8, "r²SCAN-D4": -18.6, "LC-ωPBE-D3(BJ)": 4.3, "ωB97M-V in C-PCM": -25.9}, "energy_without_thermal_terms_by_ωB97M-V_kJ_per_mol": -63.1, "centre": "Si2", "centre's_charge": 1.21, "centre's_neighbours": [{"atoms": "Si2–Si4", "group": "SiH₃, which leaves", "length_ang": 4.131, "bond_order": 0, "charge": -0.05}, {"atoms": "Si2–O1", "group": "OH", "length_ang": 1.658, "bond_order": 0.75, "charge": -0.94, "hydrogen_bonds_accepted": 0, "angle_from_the_leaving_atom": 99}, {"atoms": "Si2–Si3", "group": "SiH₃", "length_ang": 2.356, "bond_order": 0.93, "charge": 0.29, "angle_from_the_leaving_atom": 145}, {"atoms": "Si2–O5", "group": "OH", "length_ang": 1.63, "bond_order": 0.83, "charge": -0.97, "hydrogen_bonds_accepted": 1, "angle_from_the_leaving_atom": 40}, {"atoms": "Si2–H15", "group": "H", "length_ang": 1.491, "bond_order": 0.87, "charge": -0.21, "angle_from_the_leaving_atom": 79}], "other_changing_bonds": [{"atoms": "Si4–H22", "length_ang": 1.877, "bond_order": 0.51}, {"atoms": "O5–H22", "length_ang": 1.202, "bond_order": 0.42}]}, {"point": "the products' complex", "molecules": "C₄H₁₂N⁺ + Si₂H₅O₂⁻ + SiH₄ + 3 H₂O", "free_energy_at_25_C_kJ_per_mol": {"ωB97M-V": -109.6, "PBE0-D3(BJ)": -87.9, "r²SCAN-D4": -100.9, "LC-ωPBE-D3(BJ)": -94.7, "ωB97M-V in C-PCM": -112.0}, "energy_without_thermal_terms_by_ωB97M-V_kJ_per_mol": -169.4, "centre": "Si2", "centre's_charge": 1.24, "centre's_neighbours": [{"atoms": "Si2–Si4", "group": "SiH₄, which leaves", "length_ang": 4.582, "bond_order": 0, "charge": 0.57}, {"atoms": "Si2–O1", "group": "OH", "length_ang": 1.668, "bond_order": 0.72, "charge": -0.94, "hydrogen_bonds_accepted": 0}, {"atoms": "Si2–Si3", "group": "SiH₃", "length_ang": 2.373, "bond_order": 0.88, "charge": 0.23}, {"atoms": "Si2–O13", "group": "O", "length_ang": 1.6, "bond_order": 0.94, "charge": -1.08, "hydrogen_bonds_accepted": 2}, {"atoms": "Si2–H15", "group": "H", "length_ang": 1.502, "bond_order": 0.83, "charge": -0.24}]}], "barrier": {"at_25_C_kJ_per_mol": {"ωB97M-V": 53.0, "PBE0-D3(BJ)": 57.9, "r²SCAN-D4": 55.4, "LC-ωPBE-D3(BJ)": 53.1, "ωB97M-V in C-PCM": 54.4}, "range_over_the_methods_kJ_per_mol": 4.9, "that_range_as_percent_of_ωB97M-V's_barrier": 9, "by_ωB97M-V_it_runs": "from the reactants' complex to saddle 1", "its_parts_by_ωB97M-V_kJ_per_mol": {"energy_in_a_vacuum": 55.3, "the_continuum": 4.8, "zero_point_energy": -10.2, "thermal_enthalpy": -2.9, "minus_T_times_entropy": 5.9}, "the_same_rise_by_the_structures'_B3LYP-D4_kJ_per_mol": 59.7}, "rates": [{"celsius": 25, "barrier_by_ωB97M-V_kJ_per_mol": 53.0, "log10_of_the_rate_per_second_with_1_mol_per_L_of_etchant_with_its_parts_together": {"ωB97M-V": 3.5, "PBE0-D3(BJ)": 2.7, "r²SCAN-D4": 3.1, "LC-ωPBE-D3(BJ)": 3.5, "ωB97M-V in C-PCM": 3.3}}, {"celsius": 80, "barrier_by_ωB97M-V_kJ_per_mol": 53.6, "log10_of_the_rate_per_second_with_1_mol_per_L_of_etchant_with_its_parts_together": {"ωB97M-V": 4.9, "PBE0-D3(BJ)": 4.2, "r²SCAN-D4": 4.6, "LC-ωPBE-D3(BJ)": 4.9, "ωB97M-V in C-PCM": 4.7}}], "net_reaction": {"about": "That bond's reaction with the neutral reagent, between separate molecules in the continuum with no explicit water, each at 1 mol/L but for water, which is pure. Against eight measured equilibria, ωB97M-V's net reactions are 28 kJ/mol (109%) too favourable for the four in which HF replaces a borate's OH, and 6 (47%) off on average for the rest.", "smiles": "O + O[SiH]([SiH3])[SiH3] >> O[SiH](O)[SiH3] + [SiH4]", "free_energy_at_25_C_kJ_per_mol": {"ωB97M-V": -110.0, "PBE0-D3(BJ)": -87.0, "r²SCAN-D4": -100.7, "LC-ωPBE-D3(BJ)": -95.6, "CCSD(T)": -104.3, "ωB97M-V in C-PCM": -114.3}, "energy_without_thermal_terms_by_ωB97M-V_kJ_per_mol": -95.2}, "starts_in_the_search": 8565, "series": ["Si(SiH₃)–SiH₃, with H or OH on the centre, in which what changes is the number of OH groups on the centre", "SiH(SiH₃)(OH)–SiH₃ with each etchant"], "structures_ang": {"the separate cluster": ["O -0.884 -1.201 -1.616", "Si -0.354 0.138 -0.758", "Si -1.498 0.364 1.288", "Si 1.972 0.069 -0.392", "H -0.777 -2.074 -1.207", "H -0.682 1.289 -1.640", "H -1.045 1.600 1.982", "H -2.969 0.446 1.080", "H -1.213 -0.800 2.169", "H 2.719 -0.046 -1.674", "H 2.406 1.311 0.303", "H 2.326 -1.096 0.463"], "the reactants' complex": ["O 1.866 -0.857 -0.432", "Si 1.366 -1.780 -1.662", "Si -0.469 -3.160 -1.106", "Si 0.777 -0.514 -3.567", "O 2.135 1.754 -0.431", "C -1.399 0.890 -0.520", "N -2.050 1.140 0.806", "C -2.398 -0.171 1.445", "C -3.297 1.946 0.608", "C -1.102 1.891 1.691", "O 1.241 -1.107 2.103", "O 2.479 1.431 2.364", "O 4.427 -1.056 0.311", "H 1.989 0.760 -0.490", "H 2.432 -2.728 -2.136", "H -0.742 -4.138 -2.199", "H -1.721 -2.386 -0.886", "H -0.213 -3.943 0.137", "H -0.348 0.423 -3.293", "H 1.918 0.310 -4.062", "H 0.350 -1.399 -4.689", "H 1.267 2.146 -0.603", "H -1.155 1.857 -0.977", "H -0.485 0.311 -0.353", "H -2.096 0.331 -1.154", "H -2.868 0.029 2.415", "H -1.477 -0.749 1.577", "H -3.091 -0.706 0.785", "H -3.761 2.117 1.587", "H -3.024 2.900 0.143", "H -3.976 1.384 -0.043", "H -0.198 1.289 1.823", "H -0.857 2.844 1.208", "H -1.592 2.066 2.657", "H 1.451 -1.072 1.119", "H 1.771 -1.841 2.445", "H 2.067 0.541 2.409", "H 2.393 1.662 1.413", "H 4.914 -1.417 -0.443", "H 3.479 -0.999 -0.001"], "saddle 1": ["O 0.329 1.687 -2.356", "Si 0.860 0.128 -1.931", "Si 1.321 -1.050 -3.912", "Si 2.772 0.353 -0.585", "O 1.337 -2.358 -1.093", "C -0.210 2.774 1.167", "N -1.198 1.861 1.829", "C -2.385 1.675 0.931", "C -1.639 2.464 3.128", "C -0.558 0.529 2.087", "O -0.894 -3.619 -1.897", "O 0.886 -2.573 1.301", "O -1.718 -2.726 0.706", "H 0.958 2.257 -2.823", "H -0.336 -0.362 -1.215", "H 0.236 -2.010 -4.257", "H 1.448 -0.106 -5.061", "H 2.596 -1.810 -3.824", "H 3.869 -0.538 -1.048", "H 3.288 1.752 -0.654", "H 2.511 0.061 0.848", "H 2.191 -2.762 -1.300", "H -0.688 3.748 1.012", "H 0.078 2.339 0.203", "H 0.665 2.874 1.820", "H -3.096 1.007 1.431", "H -2.041 1.232 -0.011", "H -2.841 2.655 0.751", "H -2.361 1.786 3.599", "H -2.104 3.435 2.920", "H -0.759 2.590 3.769", "H -0.260 0.095 1.128", "H 0.317 0.682 2.728", "H -1.291 -0.117 2.584", "H -0.029 -3.168 -1.678", "H -1.217 -3.167 -2.690", "H 1.178 -2.474 0.024", "H 1.183 -3.446 1.593", "H -0.758 -2.666 0.997", "H -1.639 -3.033 -0.219"], "intermediate 1": ["O 1.473 0.077 -2.481", "Si -0.253 -0.360 -1.937", "Si -0.293 -2.300 -3.285", "Si -1.140 1.644 -2.802", "O -1.860 -0.823 -1.123", "C 0.872 2.181 1.342", "N -0.075 1.525 2.302", "C 0.390 0.128 2.587", "C -0.115 2.309 3.578", "C -1.447 1.480 1.699", "O 1.545 -3.062 0.686", "O -1.258 -2.769 0.592", "O 3.034 -1.745 -1.323", "H -2.599 -0.985 -1.728", "H 0.315 -0.388 -0.567", "H -1.671 -2.694 -3.709", "H 0.257 -3.480 -2.553", "H 0.517 -2.182 -4.535", "H -0.462 2.107 -4.051", "H -2.600 1.575 -3.112", "H -0.984 2.759 -1.818", "H 1.597 0.153 -3.439", "H 0.889 1.595 0.417", "H 0.516 3.199 1.144", "H 1.868 2.206 1.799", "H 1.391 0.178 3.032", "H -0.316 -0.337 3.284", "H 0.419 -0.428 1.643", "H -0.810 1.816 4.268", "H -0.459 3.326 3.352", "H 0.895 2.333 4.004", "H -1.404 0.891 0.777", "H -1.765 2.507 1.484", "H -2.127 1.012 2.419", "H 1.986 -2.566 -0.038", "H 0.580 -2.908 0.578", "H -1.637 -3.595 0.255", "H -1.543 -2.067 -0.063", "H 3.773 -1.283 -0.900", "H 2.503 -1.028 -1.779"], "saddle 2": ["O -1.478 1.799 2.325", "Si -1.087 2.189 0.716", "Si 1.170 2.729 0.887", "Si -0.311 2.964 -2.137", "O -1.552 0.730 0.006", "C 2.293 -2.879 -1.450", "N 1.273 -1.818 -1.162", "C 1.323 -1.459 0.293", "C -0.093 -2.333 -1.503", "C 1.570 -0.603 -1.989", "O -2.084 -1.475 1.606", "O -0.171 -0.381 3.394", "O -3.813 0.351 2.786", "H -2.377 1.424 2.485", "H -2.005 3.311 0.395", "H 1.694 2.738 2.294", "H 2.029 1.776 0.139", "H 1.403 4.098 0.349", "H -1.188 2.503 -3.298", "H -0.571 4.459 -2.245", "H 1.032 2.913 -2.855", "H -1.362 0.703 -0.945", "H 2.060 -3.760 -0.841", "H 3.284 -2.487 -1.193", "H 2.244 -3.127 -2.517", "H 1.108 -2.359 0.880", "H 2.324 -1.077 0.523", "H 0.567 -0.691 0.485", "H -0.108 -2.600 -2.567", "H -0.297 -3.214 -0.884", "H -0.823 -1.545 -1.295", "H 0.824 0.167 -1.759", "H 2.573 -0.244 -1.733", "H 1.520 -0.882 -3.048", "H -1.380 -1.314 2.271", "H -1.890 -0.792 0.925", "H -0.549 0.466 3.048", "H 0.735 -0.407 3.051", "H -4.554 0.536 2.190", "H -3.334 -0.408 2.371"], "intermediate 2": ["O 2.491 0.335 0.253", "Si 2.215 1.900 -0.184", "Si 2.981 2.319 -2.367", "Si -0.840 2.499 2.701", "O 0.615 2.312 -0.181", "C -2.488 -1.618 2.053", "N -1.296 -1.723 1.151", "C -1.276 -3.073 0.501", "C -0.044 -1.537 1.955", "C -1.371 -0.660 0.097", "O 1.893 -1.578 -1.527", "O -1.044 1.656 -2.226", "O -0.018 -0.660 -3.237", "H 2.264 -0.382 -0.401", "H 2.933 2.703 0.839", "H 2.280 1.453 -3.353", "H 2.747 3.738 -2.754", "H 4.441 2.049 -2.480", "H -2.276 2.007 2.858", "H -0.232 1.665 3.825", "H -0.991 3.801 3.482", "H 0.137 2.392 0.736", "H -3.393 -1.754 1.450", "H -2.416 -2.400 2.819", "H -2.485 -0.625 2.518", "H -2.199 -3.192 -0.079", "H -0.402 -3.128 -0.158", "H -1.215 -3.837 1.284", "H -0.012 -2.311 2.732", "H -0.065 -0.539 2.407", "H 0.816 -1.630 1.284", "H -2.290 -0.809 -0.483", "H -0.493 -0.750 -0.548", "H -1.380 0.318 0.590", "H 2.670 -1.779 -2.069", "H 1.212 -1.242 -2.166", "H -0.456 1.932 -1.477", "H -1.017 2.392 -2.854", "H 0.385 -0.444 -4.091", "H -0.381 0.200 -2.900"], "saddle 3": ["O 2.578 0.305 0.238", "Si 2.205 1.870 -0.160", "Si 2.983 2.350 -2.332", "Si -0.775 2.573 2.613", "O 0.612 2.212 -0.111", "C -2.494 -1.678 2.068", "N -1.320 -1.759 1.140", "C -1.272 -3.116 0.507", "C -0.056 -1.525 1.911", "C -1.453 -0.715 0.073", "O 1.855 -1.608 -1.530", "O -1.012 1.692 -2.149", "O -0.023 -0.597 -3.231", "H 2.313 -0.404 -0.405", "H 2.939 2.668 0.863", "H 2.329 1.475 -3.344", "H 2.696 3.762 -2.712", "H 4.455 2.148 -2.458", "H -2.199 2.070 2.729", "H -0.147 1.863 3.795", "H -0.930 3.967 3.186", "H 0.078 2.361 0.954", "H -3.409 -1.846 1.487", "H -2.383 -2.449 2.839", "H -2.508 -0.680 2.522", "H -2.204 -3.275 -0.048", "H -0.412 -3.152 -0.173", "H -1.166 -3.867 1.299", "H 0.021 -2.291 2.692", "H -0.098 -0.526 2.358", "H 0.790 -1.594 1.219", "H -2.372 -0.909 -0.493", "H -0.579 -0.775 -0.582", "H -1.498 0.269 0.552", "H 2.612 -1.853 -2.083", "H 1.183 -1.240 -2.162", "H -0.409 1.921 -1.385", "H -0.961 2.449 -2.751", "H 0.406 -0.355 -4.065", "H -0.376 0.257 -2.868"], "the products' complex": ["O -0.247 -3.019 1.303", "Si -1.582 -2.020 1.249", "Si -1.259 -0.204 2.742", "Si 2.693 -1.778 2.879", "O -0.506 -2.052 -2.311", "C 0.926 0.717 -0.663", "N 0.327 1.971 -1.224", "C -0.587 2.588 -0.209", "C 1.419 2.939 -1.565", "C -0.453 1.641 -2.461", "O -3.727 0.384 -0.671", "O 1.585 -2.752 -0.725", "O -1.948 -1.508 -0.221", "H 0.461 -2.871 0.628", "H -2.654 -2.873 1.865", "H -2.403 0.755 2.666", "H -0.027 0.589 2.475", "H -1.181 -0.649 4.165", "H 2.908 -3.182 2.452", "H 1.555 -1.709 3.825", "H 3.919 -1.285 3.557", "H -0.896 -2.827 -2.739", "H 1.588 0.280 -1.418", "H 0.114 0.023 -0.422", "H 1.490 0.974 0.241", "H -0.006 2.811 0.693", "H -1.009 3.507 -0.632", "H -1.386 1.873 0.019", "H 2.077 2.473 -2.307", "H 0.964 3.849 -1.974", "H 1.977 3.169 -0.649", "H -1.250 0.938 -2.192", "H -0.879 2.568 -2.862", "H 0.227 1.185 -3.190", "H -3.039 -0.321 -0.469", "H -3.579 1.070 -0.004", "H 2.169 -1.984 -0.638", "H 0.903 -2.486 -1.396", "H -1.102 -1.856 -1.512", "H 2.419 -0.930 1.696"]}, "run_times": ["search by a learned potential (OrbMol-v2) plus a model of solvation (40 atoms): 948 s on 32 vCPUs (AMD EPYC).", "convergence of saddles, with the descents to their ends, by B3LYP-D4 in C-PCM water, in PySCF, 3 runs (40 atoms): 1,295 to 2,145 s each on 16 vCPUs (AMD EPYC, Intel Xeon).", "relaxation of the lowest candidates by B3LYP-D4 in C-PCM water, in PySCF, 5 runs (40 atoms): 216 to 1,559 s each on 16 vCPUs (AMD EPYC, Intel Xeon).", "vibrations by B3LYP-D4 in C-PCM water, in PySCF, 7 runs (40 atoms): 1,403 to 1,917 s each on 32 vCPUs (AMD EPYC, Intel Xeon).", "search by a learned potential (OrbMol-v2) plus a model of solvation, 2 runs (12 to 28 atoms): 17 to 2,044 s each on 16 vCPUs (AMD EPYC).", "relaxation of the lowest candidates by B3LYP-D4 in C-PCM water, in PySCF, 4 runs (3 to 12 atoms): 15 to 125 s each on 4 vCPUs (AMD EPYC).", "vibrations by B3LYP-D4 in C-PCM water, in PySCF, 4 runs (3 to 12 atoms): 7 to 205 s each on 4 vCPUs (AMD EPYC).", "relaxation of the lowest candidates by B3LYP-D4 in C-PCM water, in PySCF (28 atoms): 419 s on 8 vCPUs (AMD EPYC).", "vibrations by B3LYP-D4 in C-PCM water, in PySCF (28 atoms): 659 s on 16 vCPUs (AMD EPYC).", "search by a learned potential (OrbMol-v2) plus a model of solvation, 3 runs (3 to 10 atoms): 10 to 215 s each on 4 vCPUs (AMD EPYC).", "def2-TZVPD single points in PySCF, in four functionals in SMD water, and in ωB97M-V also in C-PCM and a vacuum, 7 runs (40 atoms): 1,158 to 1,676 s each on 8 vCPUs (AMD EPYC, Intel Xeon).", "def2-TZVPD single points in PySCF, in four functionals in SMD water, and in ωB97M-V also in C-PCM and a vacuum, 5 runs (3 to 28 atoms): 18 to 758 s each on 4 vCPUs (AMD EPYC)."]}